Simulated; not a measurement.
{"material": "Pnnm CuSe₂(101) on Fm-3m DyH₂(111)", "family": "joints between two conductors", "design": {"substrate": "DyH2", "film": "CuSe2", "fit": 1}, "method": "One abrupt interface between two stoichiometric slabs in vacuum, at 0 K, with the film strained to the substrate. Indices are on the axes of each space group's standard setting. Each crystal was relaxed beforehand in r²SCAN+rVV10 in VASP. The learned potential PET-MAD ranked its faces and endings, and with D3 chose the arrangement, and but for magnetic metals and some other magnets set the film's thinning and inner displacements and each slab's far face, which DFT holds as they are. r²SCAN+rVV10 in our DFT code (PAW, 480 eV, dipole correction) relaxed up to 6 Å on each side of the interface, and the same atoms of each slab alone, for up to three pairs of endings. The values are those of the pair with the highest work of separation less the cost of its two cuts, which is the potential's less what the bare slabs gain in DFT.", "check_against_measurements": {"summary": "The works were compared with published values for 30 pairs. The 6 pairs of solid elements, whose values rest on estimated surface energies, were 0.27 J/m² off (root mean square), but the 24 of a metal on a carbide, nitride or boride, mostly measured as liquid drops and then raised by 28% (the median by which the solid metals' calculated surface energies exceed their liquids' measured surface tensions), were 1.3 J/m² too high on average, and their differences hardly beat predicting none (1.15 against 1.26 J/m²). The work functions of 41 faces, nearly all of elements, were 0.31 eV off, and 0.11 eV too low on average. Works between other compounds, and the distance, are unchecked. About a fifth of the library was added after this comparison: most of its magnets, ordered alloys and semimetals, every crystal of over 24 atoms, and those with Pr, Nd or a noble gas.", "properties": {"work of separation": {"bar": "missed, with an error in a change of 1.18 J/m², against a bar of 0.45 and 1.44 for predicting no change", "least_change_taken_as_resolved": "1.45 J/m²"}, "contact potential": {"bar": "missed, with an error in a change of 0.41 eV, against a bar of 0.30 and 0.82 for predicting no change", "least_change_taken_as_resolved": "0.45 eV"}}}, "known_limit": "Where our DFT code holds a lanthanide's 4f shell in the core, it uses pslibrary's PAW files with an added f projector. That projector was set by agreement with VASP, so a repeat in VASP isn't wholly independent.", "warnings": ["The 4f electrons of Dy are held in the core, as for a trivalent atom, by pslibrary's PAW files with an added f projector that was set by agreement with VASP.", "Nothing tests how far the two crystals would react in time, or whether this interface could be grown. Other faces, endings or oxygen contents can give very different values."], "caution": "Some of these results are doubtful; see the notes after them.", "substrate": {"formula": "DyH2", "space_group": "Fm-3m", "lattice_lengths_A": [5.168, 5.168, 5.168], "face": "(111)", "cells_in_the_ending": 1, "outer_planes_before_relaxing": "H, Dy at 0.7 Å, H at 1.5 Å, H at 3.0 Å", "on_the_relaxed_bare_face": "each element's outermost atom lies at a depth of 0.0 Å for H and 0.9 Å for Dy", "bare_work_function_eV": 2.95}, "film": {"formula": "CuSe2", "space_group": "Pnnm", "lattice_lengths_A": [5.006, 6.195, 3.737], "face": "(101)", "cells_in_the_ending": 1, "outer_planes_before_relaxing": "Se₂, Cu₂ at 0.6 Å, Se₂ at 1.1 Å, Se₂ at 3.0 Å", "on_the_relaxed_bare_face": "each element's outermost atom lies at a depth of 0.0 Å for Se and 0.8 Å for Cu", "note": "The lattice lengths are the unstrained crystal's, and the bare levels the strained film's.", "bare_work_function_eV": 5.21}, "fit": "3 cells of CuSe₂(101) on 10 of DyH₂(111), with [10-1] along [1-21], in 115.7 Å² and 192 atoms; the film is strained by +1.3% and −1.7% in the plane and +0.4% along its normal", "values": {"work_of_separation_J_per_m2": 2.62, "shortest_distance_across_A": 2.72, "contact_potential_eV": 2.26}, "standard_errors": {}, "definitions": {"work_of_separation_J_per_m2": "The energy to part the interface into two relaxed slabs, with the film still strained.", "shortest_distance_across_A": "The shortest distance between an atom of the substrate and one of the film.", "contact_potential_eV": "The film's work function less the substrate's, on the bare faces that join."}, "search": ["the learned potential PET-MAD, with D3's dispersion, relaxed 32 placings, and has a work of separation of 2.68 J/m² for this one", "DyH₂ ends, before relaxing and in one cell of its face, in H, Dy at 0.7 Å, H at 1.5 Å, H at 3.0 Å", "CuSe₂ ends, before relaxing and in one cell of its face, in Se₂, Cu₂ at 0.6 Å, Se₂ at 1.1 Å, Se₂ at 3.0 Å", "the potential has no spin, and was given Y in place of Dy"], "other_endings": [], "bonding": "shortest distance across 2.72 Å (Se–Dy, the film's atom first); contacts within 1.17 times their covalent radii and 0.7 Å of both atoms' shortest: Se–Dy 25.9 per nm² at 2.72–3.04 Å, Cu–Dy 3.5 per nm² at 3.03–3.56 Å", "structure": {"cell_A": [[0.0, 6.33, 0.0], [-18.272, 0.0, 0.0], [0.0, 0.0, 35.84]], "symbols": "H Dy H H Dy H H Dy H H Dy H H Dy H H Dy H H Dy H H Dy H H Dy H H Dy H H Dy H H Dy H H Dy H H Dy H H Dy H H Dy H H Dy H H Dy H H Dy H H Dy H H Dy H H Dy H H Dy H H Dy H H Dy H H Dy H H Dy H H Dy H H Dy H H Dy H H Dy H H Dy H H Dy H H Dy H H Dy H H Dy H H Dy H H Dy H H Dy H H Dy H Se Se Cu Cu Se Se Se Se Cu Cu Se Se Se Se Cu Cu Se Se Se Se Cu Cu Se Se Se Se Cu Cu Se Se Se Se Cu Cu Se Se Se Se Cu Cu Se Se Se Se Cu Cu Se Se Se Se Cu Cu Se Se Se Se Cu Cu Se Se Se Se Cu Cu Se Se Se Se Cu Cu Se Se", "substrate_atoms": 120, "positions_from_the_learned_potential_A": [[-14.62, 2.11, 6.51], [-14.63, 6.33, 7.44], [-12.8, 1.05, 8.12], [-14.63, 6.33, 9.63], [-12.8, 1.05, 10.41], [-14.63, 2.11, 11.16], [-12.78, 1.06, 12.68], [-14.6, 2.11, 13.39], [-14.57, 0.0, 14.17], [-14.53, 2.18, 15.52], [-14.56, 0.05, 16.52], [-12.75, 1.1, 16.31], [-16.45, 5.28, 6.51], [-16.45, 3.16, 7.44], [-14.63, 4.22, 8.12], [-16.45, 3.16, 9.63], [-14.62, 4.22, 10.41], [-16.45, 5.27, 11.16], [-14.61, 4.22, 12.67], [-16.43, 5.28, 13.4], [-16.42, 3.18, 14.16], [-16.37, 5.2, 15.53], [-16.32, 3.16, 16.49], [-14.56, 4.28, 16.38], [-10.97, 2.11, 6.51], [-10.97, 6.33, 7.44], [-9.15, 1.05, 8.12], [-10.97, 6.33, 9.63], [-9.14, 1.05, 10.41], [-10.97, 2.11, 11.16], [-9.14, 1.06, 12.68], [-10.96, 2.12, 13.41], [-10.96, 0.02, 14.2], [-10.95, 2.16, 15.57], [-10.97, 0.03, 16.63], [-9.18, 1.11, 16.38], [-12.8, 5.28, 6.51], [-12.8, 3.16, 7.44], [-10.98, 4.22, 8.12], [-12.8, 3.16, 9.63], [-10.97, 4.22, 10.41], [-12.8, 5.27, 11.16], [-10.95, 4.23, 12.68], [-12.77, 5.28, 13.39], [-12.78, 3.18, 14.18], [-12.78, 5.31, 15.55], [-12.77, 3.2, 16.64], [-10.96, 4.27, 16.38], [-7.32, 2.11, 6.51], [-7.32, 6.33, 7.44], [-5.49, 1.05, 8.12], [-7.32, 6.33, 9.63], [-5.49, 1.05, 10.41], [-7.32, 2.11, 11.16], [-5.5, 1.06, 12.68], [-7.32, 2.12, 13.39], [-7.32, 0.02, 14.2], [-7.36, 2.14, 15.55], [-7.37, 0.06, 16.58], [-5.51, 1.1, 16.24], [-9.14, 5.28, 6.51], [-9.14, 3.16, 7.44], [-7.32, 4.22, 8.12], [-9.14, 3.16, 9.63], [-7.32, 4.22, 10.41], [-9.14, 5.27, 11.16], [-7.32, 4.23, 12.68], [-9.14, 5.29, 13.41], [-9.14, 3.19, 14.2], [-9.19, 5.34, 15.56], [-9.17, 3.2, 16.62], [-7.38, 4.29, 16.22], [-3.66, 2.11, 6.51], [-3.66, 6.33, 7.44], [-1.84, 1.05, 8.12], [-3.66, 6.33, 9.63], [-1.83, 1.05, 10.41], [-3.66, 2.11, 11.16], [-1.82, 1.05, 12.7], [-3.66, 2.09, 13.4], [-3.67, 6.31, 14.2], [-3.61, 2.07, 15.57], [-3.75, 6.33, 16.67], [-1.86, 0.9, 16.71], [-5.49, 5.28, 6.51], [-5.49, 3.16, 7.44], [-3.67, 4.22, 8.12], [-5.49, 3.16, 9.63], [-3.66, 4.22, 10.41], [-5.49, 5.27, 11.16], [-3.67, 4.21, 12.68], [-5.48, 5.28, 13.39], [-5.49, 3.17, 14.18], [-5.48, 5.28, 15.54], [-5.56, 3.23, 16.52], [-3.63, 4.21, 16.48], [-0.01, 2.11, 6.51], [-0.01, 6.33, 7.44], [-16.46, 1.05, 8.12], [-0.01, 6.33, 9.63], [-16.45, 1.05, 10.41], [-0.01, 2.11, 11.16], [-16.44, 1.06, 12.68], [-18.27, 2.1, 13.43], [-0.01, 6.27, 14.15], [-0.31, 1.88, 15.49], [-18.25, 6.25, 16.47], [-16.47, 1.06, 15.63], [-1.83, 5.28, 6.51], [-1.83, 3.16, 7.44], [-0.01, 4.22, 8.12], [-1.84, 3.16, 9.63], [-0.01, 4.22, 10.41], [-1.84, 5.27, 11.16], [-18.27, 4.21, 12.69], [-1.84, 5.25, 13.42], [-1.85, 3.16, 14.19], [-1.86, 5.29, 15.61], [-1.82, 3.03, 16.59], [-18.27, 4.09, 15.95], [-1.74, 0.58, 29.33], [-0.18, 3.75, 29.33], [-17.82, 6.06, 28.55], [-2.38, 2.91, 28.55], [-3.23, 5.37, 28.32], [-4.79, 2.2, 28.32], [-1.75, 2.83, 26.19], [-0.18, 5.99, 26.18], [-17.67, 2.06, 25.77], [-2.53, 5.23, 25.78], [-3.21, 1.31, 25.17], [-4.8, 4.47, 25.16], [-1.74, 5.03, 23.27], [-18.26, 2.04, 23.1], [-17.49, 4.39, 22.77], [-2.64, 1.06, 22.88], [-3.34, 3.56, 22.34], [-4.99, 0.46, 21.96], [-1.63, 1.14, 20.77], [-1.02, 4.67, 18.92], [-17.82, 0.21, 19.88], [-2.58, 3.31, 20.14], [-3.06, 5.81, 19.53], [-3.87, 2.26, 18.48], [-7.83, 0.58, 29.33], [-6.27, 3.75, 29.33], [-5.64, 6.06, 28.55], [-8.47, 2.91, 28.55], [-9.32, 5.37, 28.32], [-10.88, 2.2, 28.32], [-7.84, 2.83, 26.19], [-6.27, 5.99, 26.18], [-5.49, 2.06, 25.77], [-8.62, 5.23, 25.78], [-9.3, 1.31, 25.17], [-10.9, 4.47, 25.16], [-7.89, 5.1, 22.98], [-6.38, 1.98, 23.12], [-5.59, 4.45, 22.79], [-8.68, 1.16, 22.78], [-9.36, 3.46, 22.0], [-10.85, 0.28, 22.01], [-7.35, 2.16, 18.6], [-5.71, 5.2, 18.5], [-5.59, 0.96, 19.7], [-9.15, 3.28, 19.69], [-9.12, 5.4, 18.62], [-11.02, 2.22, 18.63], [-13.92, 0.58, 29.33], [-12.37, 3.75, 29.33], [-11.73, 6.06, 28.55], [-14.56, 2.91, 28.55], [-15.41, 5.37, 28.32], [-16.97, 2.2, 28.32], [-13.93, 2.83, 26.19], [-12.36, 5.99, 26.18], [-11.58, 2.06, 25.77], [-14.71, 5.23, 25.78], [-15.39, 1.31, 25.17], [-16.99, 4.47, 25.16], [-13.85, 5.09, 23.07], [-12.35, 1.91, 22.95], [-11.55, 4.29, 22.77], [-14.65, 1.18, 22.76], [-15.26, 3.61, 21.87], [-16.85, 0.37, 22.05], [-14.59, 2.01, 18.46], [-12.81, 5.3, 18.64], [-11.01, 0.1, 19.69], [-14.62, 4.05, 19.64], [-16.33, 5.29, 18.45], [-18.04, 2.01, 18.3]], "relaxed_positions_A": [[-14.62, 2.11, 6.51], [-14.63, 6.33, 7.44], [-12.8, 1.05, 8.12], [-14.63, 6.33, 9.63], [-12.8, 1.05, 10.41], [-14.63, 2.11, 11.16], [-12.79, 1.06, 12.65], [-14.62, 2.11, 13.35], [-14.59, 0.0, 14.15], [-14.57, 2.19, 15.49], [-14.56, 0.04, 16.46], [-12.76, 1.11, 16.02], [-16.45, 5.28, 6.51], [-16.45, 3.16, 7.44], [-14.63, 4.22, 8.12], [-16.45, 3.16, 9.63], [-14.62, 4.22, 10.41], [-16.45, 5.27, 11.16], [-14.62, 4.22, 12.66], [-16.44, 5.29, 13.36], [-16.42, 3.19, 14.15], [-16.36, 5.2, 15.5], [-16.3, 3.18, 16.46], [-14.55, 4.27, 16.27], [-10.97, 2.11, 6.51], [-10.97, 6.33, 7.44], [-9.15, 1.05, 8.12], [-10.97, 6.33, 9.63], [-9.14, 1.05, 10.41], [-10.97, 2.11, 11.16], [-9.15, 1.06, 12.66], [-10.97, 2.12, 13.37], [-10.97, 0.02, 14.17], [-10.93, 2.18, 15.53], [-10.97, 0.04, 16.56], [-9.19, 1.12, 16.25], [-12.8, 5.28, 6.51], [-12.8, 3.16, 7.44], [-10.98, 4.22, 8.12], [-12.8, 3.16, 9.63], [-10.97, 4.22, 10.41], [-12.8, 5.27, 11.16], [-10.96, 4.22, 12.65], [-12.78, 5.28, 13.35], [-12.79, 3.18, 14.17], [-12.78, 5.29, 15.52], [-12.77, 3.2, 16.56], [-10.96, 4.28, 16.25], [-7.32, 2.11, 6.51], [-7.32, 6.33, 7.44], [-5.49, 1.05, 8.12], [-7.32, 6.33, 9.63], [-5.49, 1.05, 10.41], [-7.32, 2.11, 11.16], [-5.5, 1.06, 12.65], [-7.33, 2.12, 13.35], [-7.33, 0.02, 14.17], [-7.38, 2.15, 15.51], [-7.38, 0.07, 16.52], [-5.51, 1.09, 16.06], [-9.14, 5.28, 6.51], [-9.14, 3.16, 7.44], [-7.32, 4.22, 8.12], [-9.14, 3.16, 9.63], [-7.32, 4.22, 10.41], [-9.14, 5.27, 11.16], [-7.32, 4.23, 12.65], [-9.15, 5.29, 13.36], [-9.15, 3.19, 14.17], [-9.2, 5.36, 15.52], [-9.18, 3.21, 16.56], [-7.4, 4.29, 16.07], [-3.66, 2.11, 6.51], [-3.66, 6.33, 7.44], [-1.84, 1.05, 8.12], [-3.66, 6.33, 9.63], [-1.83, 1.05, 10.41], [-3.66, 2.11, 11.16], [-1.82, 1.04, 12.68], [-3.66, 2.09, 13.35], [-3.67, 6.3, 14.17], [-3.55, 2.0, 15.5], [-3.78, 6.33, 16.62], [-1.88, 0.88, 16.74], [-5.49, 5.28, 6.51], [-5.49, 3.16, 7.44], [-3.67, 4.22, 8.12], [-5.49, 3.16, 9.63], [-3.66, 4.22, 10.41], [-5.49, 5.27, 11.16], [-3.68, 4.21, 12.65], [-5.49, 5.29, 13.35], [-5.49, 3.17, 14.15], [-5.52, 5.28, 15.5], [-5.59, 3.24, 16.45], [-3.66, 4.2, 16.22], [-0.01, 2.11, 6.51], [-0.01, 6.33, 7.44], [-16.46, 1.05, 8.12], [-0.01, 6.33, 9.63], [-16.45, 1.05, 10.41], [-0.01, 2.11, 11.16], [-16.45, 1.06, 12.63], [-18.27, 2.1, 13.39], [-0.01, 6.26, 14.13], [-0.49, 1.75, 15.4], [-18.27, 6.23, 16.42], [-16.53, 1.08, 15.48], [-1.83, 5.28, 6.51], [-1.83, 3.16, 7.44], [-0.01, 4.22, 8.12], [-1.84, 3.16, 9.63], [-0.01, 4.22, 10.41], [-1.84, 5.27, 11.16], [-18.27, 4.21, 12.65], [-1.85, 5.25, 13.38], [-1.86, 3.17, 14.16], [-1.86, 5.32, 15.59], [-1.84, 2.99, 16.52], [-18.27, 4.02, 15.79], [-1.72, 0.5, 29.24], [-0.16, 3.66, 29.24], [-17.8, 5.98, 28.47], [-2.36, 2.82, 28.47], [-3.2, 5.29, 28.24], [-4.77, 2.12, 28.24], [-1.72, 2.74, 26.1], [-0.16, 5.91, 26.1], [-17.65, 1.97, 25.69], [-2.5, 5.14, 25.69], [-3.19, 1.22, 25.08], [-4.78, 4.39, 25.08], [-1.73, 4.98, 23.18], [-18.27, 1.93, 23.1], [-17.52, 4.32, 22.7], [-2.57, 1.05, 22.8], [-3.28, 3.49, 22.23], [-4.95, 0.39, 21.87], [-1.64, 1.05, 20.65], [-1.02, 4.66, 18.82], [-17.83, 0.2, 19.78], [-2.54, 3.21, 20.01], [-3.11, 5.75, 19.43], [-3.92, 2.27, 18.38], [-7.81, 0.5, 29.24], [-6.25, 3.66, 29.24], [-5.62, 5.98, 28.47], [-8.45, 2.82, 28.47], [-9.3, 5.29, 28.24], [-10.86, 2.12, 28.24], [-7.81, 2.74, 26.1], [-6.25, 5.91, 26.1], [-5.47, 1.97, 25.69], [-8.6, 5.14, 25.69], [-9.28, 1.22, 25.08], [-10.87, 4.39, 25.08], [-7.86, 5.04, 22.86], [-6.33, 1.91, 23.05], [-5.54, 4.39, 22.7], [-8.65, 1.12, 22.67], [-9.34, 3.4, 21.92], [-10.84, 0.22, 21.94], [-7.36, 2.14, 18.53], [-5.74, 5.19, 18.45], [-5.58, 0.96, 19.62], [-9.17, 3.28, 19.59], [-9.11, 5.41, 18.56], [-11.04, 2.23, 18.57], [-13.9, 0.5, 29.24], [-12.34, 3.66, 29.24], [-11.71, 5.98, 28.47], [-14.54, 2.82, 28.47], [-15.39, 5.29, 28.24], [-16.95, 2.12, 28.24], [-13.91, 2.74, 26.1], [-12.34, 5.91, 26.1], [-11.56, 1.97, 25.69], [-14.69, 5.14, 25.69], [-15.37, 1.22, 25.08], [-16.96, 4.39, 25.08], [-13.89, 5.04, 22.98], [-12.34, 1.86, 22.88], [-11.56, 4.27, 22.67], [-14.65, 1.17, 22.65], [-15.29, 3.53, 21.78], [-16.88, 0.32, 21.99], [-14.54, 2.0, 18.4], [-12.81, 5.3, 18.56], [-11.0, 0.1, 19.6], [-14.61, 4.05, 19.55], [-16.3, 5.31, 18.4], [-18.03, 2.01, 18.21]], "largest_force_eV_per_A": 0.052}, "notes_on_the_results": {"warnings": ["The joined cell has rearranged, moving an atom of H in DyH₂ by 1.7 Å and an atom of Se in CuSe₂ by 2.2 Å, and another search could end elsewhere.", "The crystals have begun to react or mix, and the values include that. These atoms have lost at least half of their shortest bonds to their own crystal, and are bonded to the other: 4 Se of CuSe₂ (from Cu to Dy)."]}, "run_times": ["structure search with the learned potential PET-MAD and D3 (192 atoms): 555 s on 16 vCPUs (AMD EPYC).", "r²SCAN+rVV10 relaxation of a slab in our DFT code, 3 runs (72 to 192 atoms): 126 to 1,758 s each on 16 vCPUs (AMD EPYC, Intel Xeon).", "r²SCAN+rVV10 single point of a slab in our DFT code, 3 runs (72 to 192 atoms): 66 to 433 s each on 16 vCPUs (AMD EPYC)."]}